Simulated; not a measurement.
{"formula": "LuBi3O6", "space_group": "R-3", "property": "phonon spectrum", "method": {"name": "harmonic phonons by finite displacements in r²SCAN", "program": "Our DFT code for the forces and phonopy 4.13 for the interpolation, with our own scripts for the force constants and sums", "known_error": "In our tests of r²SCAN, 11 of 136 crystals with a measured structure had an imaginary mode, and in 7 crystals whose lowest mode was at 20i to 73i cm⁻¹, VASP's lay within 9 cm⁻¹ of it."}, "notes": ["The force constants are from frozen waves at 4 distinct wavevectors, on a superlattice that is at least 13 Å across.", "The LO–TO splitting is from Born charges and ε∞ found by perturbation theory in our DFT code with r²SCAN.", "The zone's boundary is listed only where a wave doubles the cell.", "A negative frequency is an imaginary one.", "Wavevectors q are in the reciprocal axes of the conventional cell.", "The vibrations are calculated without spin–orbit coupling, which can shift them with such heavy atoms.", "The remaining notes are on the crystal's structure and ground state.", "With spin–orbit coupling a gap in r²SCAN is usually too narrow, so it needn't be nearer the real one than the gap without."], "caution": "Some of these results are doubtful; see the notes after them.", "values": {"has_imaginary_modes": true, "most_imaginary_frequency_cm-1": -46, "most_imaginary_at": "q = (0, 0, 3/2)", "highest_frequency_cm-1": 653, "optical_frequencies_at_gamma_cm-1": [43, 43, 44, 66, 66, 74, 74, 75, 76, 98, 107, 107, 108, 108, 127, 129, 136, 136, 144, 144, 146, 172, 172, 185, 186, 186, 202, 221, 222, 222, 235, 235, 261, 261, 264, 292, 292, 298, 330, 330, 338, 358, 368, 373, 373, 405, 412, 412, 452, 452, 493, 517, 554, 554, 562, 562, 628], "frequencies_at_zone_boundary_cm-1": {"q = (0, 0, 3/2)": [-46, 29, 29, 54, 56, 59, 59, 70, 79, 79, 80, 80, 88, 88, 99, 99, 108, 109, 109, 114, 124, 124, 144, 145, 145, 148, 171, 171, 172, 179, 200, 218, 218, 222, 222, 289, 289, 294, 294, 296, 327, 329, 339, 339, 365, 365, 388, 394, 438, 438, 452, 455, 455, 494, 543, 556, 556, 557, 557, 653], "q = (0, 1/2, 1)": [-40, -30, 44, 49, 51, 53, 65, 68, 70, 71, 74, 88, 91, 94, 95, 99, 110, 111, 112, 127, 134, 137, 146, 153, 158, 159, 166, 172, 172, 194, 209, 210, 230, 234, 244, 252, 287, 293, 296, 299, 313, 334, 353, 355, 362, 369, 373, 397, 413, 434, 443, 445, 463, 515, 530, 546, 556, 565, 568, 647], "q = (1/2, 0, 1/2)": [28, 29, 40, 45, 53, 59, 61, 61, 67, 75, 80, 81, 89, 91, 104, 108, 111, 120, 121, 125, 135, 139, 146, 149, 159, 168, 171, 189, 190, 207, 212, 215, 224, 233, 247, 261, 274, 277, 288, 310, 326, 340, 343, 349, 362, 370, 373, 396, 412, 424, 426, 446, 452, 507, 544, 559, 560, 563, 573, 637]}, "dispersion_cm-1": {"(ζ, 0, 0)": {"ζ = 0": [0, 0, 0, 43, 44, 45, 66, 66, 74, 75, 76, 78, 98, 107, 107, 108, 124, 127, 129, 136, 136, 144, 146, 152, 172, 185, 186, 186, 197, 202, 221, 222, 229, 235, 235, 261, 264, 292, 292, 298, 318, 330, 338, 358, 368, 373, 373, 405, 410, 412, 452, 452, 464, 493, 517, 554, 562, 562, 578, 628], "ζ = 3/4*": [-60, 38, 42, 47, 53, 56, 59, 66, 72, 74, 77, 83, 87, 97, 100, 101, 105, 115, 117, 123, 132, 138, 141, 146, 156, 162, 168, 174, 182, 199, 206, 217, 221, 237, 252, 259, 280, 284, 296, 306, 317, 330, 341, 347, 363, 366, 378, 392, 426, 434, 436, 451, 462, 513, 530, 552, 557, 560, 565, 649], "ζ = 7/8*": [-61, 37, 43, 48, 53, 55, 58, 65, 68, 79, 80, 83, 89, 95, 97, 104, 108, 110, 116, 125, 133, 138, 140, 147, 154, 158, 170, 174, 178, 199, 207, 213, 225, 238, 246, 272, 281, 287, 296, 304, 306, 333, 339, 344, 362, 365, 380, 391, 430, 434, 436, 453, 459, 514, 538, 551, 556, 558, 562, 651], "ζ = 3/2": [-40, -30, 44, 49, 51, 53, 65, 68, 70, 71, 74, 88, 91, 94, 95, 99, 110, 111, 112, 127, 134, 137, 146, 153, 158, 159, 166, 172, 172, 194, 209, 210, 230, 234, 244, 252, 287, 293, 296, 299, 313, 334, 353, 355, 362, 369, 373, 397, 413, 434, 443, 445, 463, 515, 530, 546, 556, 565, 568, 647]}, "(ζ, ζ, 0)": {"ζ = 0": [0, 0, 0, 43, 44, 45, 66, 66, 74, 75, 76, 78, 98, 107, 107, 108, 124, 127, 129, 136, 136, 144, 146, 152, 172, 185, 186, 186, 197, 202, 221, 222, 229, 235, 235, 261, 264, 292, 292, 298, 318, 330, 338, 358, 368, 373, 373, 405, 410, 412, 452, 452, 464, 493, 517, 554, 562, 562, 578, 628], "ζ = 1/3*": [-20, 31, 37, 42, 48, 52, 62, 66, 70, 76, 78, 80, 85, 96, 99, 108, 109, 111, 119, 127, 137, 139, 144, 151, 156, 164, 171, 175, 190, 191, 209, 215, 224, 234, 241, 257, 279, 288, 301, 307, 314, 334, 351, 356, 362, 371, 372, 399, 415, 430, 441, 444, 467, 512, 516, 550, 562, 564, 569, 643], "ζ = 1/2": [-40, -30, 44, 49, 51, 53, 65, 68, 70, 71, 74, 88, 91, 94, 95, 99, 110, 111, 112, 127, 134, 137, 146, 153, 158, 159, 166, 172, 172, 194, 209, 210, 230, 234, 244, 252, 287, 293, 296, 299, 313, 334, 353, 355, 362, 369, 373, 397, 413, 434, 443, 445, 463, 515, 530, 546, 556, 565, 568, 647]}, "(0, 0, ζ)": {"ζ = 0": [0, 0, 0, 43, 43, 49, 66, 66, 74, 74, 75, 76, 98, 107, 107, 108, 108, 127, 134, 136, 136, 144, 144, 147, 172, 172, 185, 186, 186, 207, 222, 222, 235, 235, 261, 261, 264, 268, 292, 292, 298, 330, 330, 350, 364, 368, 373, 373, 411, 412, 412, 452, 452, 517, 554, 554, 562, 562, 621, 628], "ζ = 3/4*": [-38, 36, 36, 46, 46, 50, 64, 70, 70, 76, 76, 80, 94, 94, 98, 102, 114, 114, 125, 125, 137, 138, 138, 152, 159, 159, 180, 183, 183, 207, 214, 214, 239, 239, 244, 278, 278, 279, 294, 295, 295, 332, 332, 350, 364, 364, 374, 384, 421, 429, 429, 456, 456, 519, 551, 551, 556, 560, 560, 649], "ζ = 9/8*": [-62, 38, 38, 49, 56, 56, 61, 65, 65, 79, 85, 85, 90, 90, 95, 102, 102, 115, 115, 118, 133, 137, 137, 146, 146, 157, 171, 171, 174, 194, 209, 209, 217, 237, 237, 283, 283, 291, 297, 297, 310, 337, 337, 340, 363, 363, 383, 392, 436, 436, 439, 455, 455, 507, 541, 554, 554, 559, 559, 652], "ζ = 3/2": [-46, 29, 29, 54, 56, 59, 59, 70, 79, 79, 80, 80, 88, 88, 99, 99, 108, 109, 109, 114, 124, 124, 144, 145, 145, 148, 171, 171, 172, 179, 200, 218, 218, 222, 222, 289, 289, 294, 294, 296, 327, 329, 339, 339, 365, 365, 388, 394, 438, 438, 452, 455, 455, 494, 543, 556, 556, 557, 557, 653]}}, "density_of_states": {"bin_width_cm-1": 40, "percent_of_modes": [3, 14, 12, 10, 8, 8, 4, 6, 6, 6, 5, 4, 2, 5, 4, 0, 1], "percent_imaginary": 1.3}, "mean_frequency_cm-1": null, "zero_point_energy_meV_per_atom": null, "vibrational_entropy_J_per_K_mol_atoms": null, "isochoric_heat_capacity_J_per_K_mol_atoms": null}, "structure": {"cell": {"a": 10.336, "c": 10.951}, "sites": [["Lu", "3a", 0, 0, 0], ["Lu", "3b", 0, 0, 0.5], ["Bi", "18f", 0.0494, 0.257, 0.2058], ["O", "18f", 0.021, 0.1737, 0.869], ["O", "18f", 0.0526, 0.202, 0.3921]], "relaxed_in": "r²SCAN", "starting_structure": "a calculated one from the Materials Project"}, "ground_state": {"method": "r²SCAN", "program": "our DFT code", "energy_above_hull_meV_per_atom": 67, "magnetic_order": "none"}, "notes_on_the_results": {"notes": ["There are imaginary modes at 2 of the 4 wavevectors that were calculated. The lowest calculated mode is 46i cm⁻¹ at q = (0, 0, 3/2). It has 60% of its kinetic energy on Bi and 37% on O, and moves the atoms mostly perpendicular to c. O moves furthest. So the crystal would distort at 0 K, unless zero-point motion prevents it. Heat can make such a structure stable, which harmonic phonons can't show. The interpolation between the waves goes down to 63i cm⁻¹, which may be its own error.", "The optical frequencies at Γ are without the shift of the longitudinal modes, which takes none above the highest.", "The sums over the modes don't count as values, since they need every mode to be real. With every imaginary mode, which is 1.3% of all, taken as a real one of the same size, the sums over the zone give a mean frequency of 245 cm⁻¹, a zero-point energy of 45.5 meV per atom, and at 298 K an entropy of 29.9 and a heat capacity of 21.5 J/(K·mol of atoms). The lowest gap in the spectrum runs from 468 to 493 cm⁻¹.", "The dispersion's lines are in the reciprocal axes of the conventional cell, and run from Γ up to the wave that doubles the primitive cell. A point with * is interpolated, which is least sure for the lowest branches, and can make a real mode imaginary. At ζ = 0 the longitudinal modes have their shift for that direction. A mode with * that lies below the lowest calculated one may be the interpolation's own error. Here the interpolation may well make the lowest modes too soft.", "The remaining notes are on the crystal's structure and ground state.", "Without spin–orbit coupling, a wide gap in r²SCAN of an oxide of Bi is typically within about 10% of the measured edge of absorption."]}, "run_times": {"this_property": ["Our DFT code, r²SCAN single point (20 atoms, 4×4×4 k-mesh): 27 s on 4 vCPUs (AMD EPYC).", "Our DFT code, r²SCAN single point, 95 runs: from 13 s (20 atoms, 4×4×4 k-mesh) to 89 s (40 atoms, 32 k-points) on 16 vCPUs (AMD EPYC), summing to 78 min.", "Our DFT code, r²SCAN DFPT permittivity and Born charges with their ground state (20 atoms, 54 k-points, further k-points of its own for the field's response): 89 s on 4 vCPUs (Intel Xeon Platinum 8175M).", "phonopy, phonon spectrum and thermal properties from given force constants (20 atoms): 7 s on 4 vCPUs (Intel Xeon).", "phonopy, phonon density of states from given force constants (20 atoms): 3 s on 4 vCPUs (AMD EPYC).", "phonopy, phonon dispersion from given force constants (20 atoms): 2 s on 4 vCPUs (Intel Xeon).", "Together these used 21 vCPU-hours."]}}